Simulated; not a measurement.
{"formula": "CaLaAsS", "space_group": "R3m", "property": "dielectric response", "method": {"name": "r²SCAN perturbation theory for the field, and r²SCAN+rVV10 finite displacements for the vibrations, at 0 K", "program": "dft", "known_error": "In our tests against measurements, in r²SCAN, electronic permittivities of main-group and closed-shell compounds were typically 4% too high (65 crystals), and static ones under 20 were 4% off (85, mostly measured at room temperature)."}, "notes": ["In our tests on crystals that have gaps under 1.5 eV and no Pb or Bi, the electronic permittivity was up to 40% off.", "The indices and the reflectance, at normal incidence, hold well below the gap and above the vibrations, and the polarisability is by Clausius and Mossotti's relation. A single permittivity is a mean over directions, and the single index and the reflectance follow from the mean electronic permittivity. The principal indices are listed lowest first, and the birefringence is their spread.", "Tensors have x along a and y in the plane of a and b, and a Born tensor is that of the atom at its site's listed position, with a row for each direction of the field.", "The listed frequencies are harmonic, at Γ and transverse, with each degenerate set given once. Stability away from Γ wasn't calculated.", "The static permittivity is for a cell that keeps its shape, so it leaves out any part from a piezoelectric strain."], "caution": "Some of these results are doubtful; see the notes after them.", "values": {"static_permittivity": 19.7, "electronic_permittivity": 8.05, "ionic_permittivity": 11.6, "refractive_index": 2.84, "principal_refractive_indices": [2.694, 2.907, 2.907], "birefringence": 0.213, "reflectance_below_the_gap": 0.229, "electronic_polarisability_Å3_per_formula_unit": 17.8, "static_permittivity_tensor": [[21.2, 0, 0], [0, 21.2, 0], [0, 0, 16.6]], "electronic_permittivity_tensor": [[8.45, 0, 0], [0, 8.45, 0], [0, 0, 7.26]], "born_charges_e": [{"site": "Ca", "mean": 2.43, "tensor": [[2.28, 0, 0], [0, 2.28, 0], [0, 0, 2.72]]}, {"site": "La", "mean": 3.99, "tensor": [[4.42, 0, 0], [0, 4.42, 0], [0, 0, 3.15]]}, {"site": "As", "mean": -3.46, "tensor": [[-3.78, 0, 0], [0, -3.78, 0], [0, 0, -2.82]]}, {"site": "S", "mean": -2.96, "tensor": [[-2.92, 0, 0], [0, -2.92, 0], [0, 0, -3.05]]}], "infrared_active_frequencies_cm-1": [119, 165, 166, 181, 217, 222], "permittivity_that_each_adds": [2.8, 0.5, 2.36, 5.23, 0.56, 0.19], "other_optical_frequencies_cm-1": [], "highest_polar_longitudinal_frequency_cm-1": 281}, "structure": {"cell": {"a": 4.251, "c": 20.374}, "sites": [["Ca", "3a", 0, 0, 0], ["La", "3a", 0, 0, 0.4983], ["As", "3a", 0, 0, 0.7497], ["S", "3a", 0, 0, 0.2511]], "relaxed_in": "r²SCAN+rVV10", "starting_structure": "a calculated one from the Alexandria database"}, "ground_state": {"method": "r²SCAN+rVV10", "program": "dft", "energy_above_hull_meV_per_atom": 94, "magnetic_order": "none"}, "notes_on_the_results": {"notes": ["The least direct gap is only 1.28 eV in r²SCAN+rVV10, whose gaps are usually too narrow, so the electronic permittivity and the figures that grow with it may be too large. In our tests r²SCAN's ε∞ was 7% above measurement in GaAs, but 29% in Cu₂O, whose band edge has d states.", "Of the 11.6 that the ions add to the mean permittivity, 5.23 comes from the vibration at 181 cm⁻¹ (kinetic energy 53% S and 42% Ca), 2.80 from that at 119 cm⁻¹ (49% La, 31% Ca and 14% As) and 2.36 from that at 166 cm⁻¹ (48% As, 36% La and 13% S). The polar vibrations' mean frequency, weighted by what each adds and taken over inverse squares, is 156 cm⁻¹.", "The lowest optical vibration's kinetic energy is 49% La, 31% Ca and 14% As, and the highest one's 76% Ca and 14% La.", "The remaining notes are on the crystal's structure and ground state.", "At its size, the gap in r²SCAN+rVV10 is typically 20 to 40% too narrow, by our tests, and can be under half the real one."]}, "run_times": {"this_property": ["r²SCAN+rVV10 finite-difference Γ-point phonons with their ground state (4 atoms, 242 k-points): 24 s on 16 vCPUs (Intel Xeon).", "r²SCAN DFPT permittivity and Born charges with their ground state (4 atoms, 242 k-points, 512-point k-mesh for the density and further k-points of its own for the field's response): 1.9 min on 4 vCPUs (Intel Xeon).", "Together these used 14 vCPU-minutes."]}}